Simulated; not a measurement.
{"formula": "CsBeAuS2", "space_group": "Cmme", "property": "band gap", "method": {"name": "HSE06, without phonons or spin–orbit coupling, but for the values that name the coupling", "program": "dft", "known_error": "In our tests on 150 semiconductors to which it gave 1 to 4 eV, HSE06 missed the measured gap by 0.3 eV on average, and was up to about 1 eV too narrow in ionic ones."}, "notes": ["The change that spin–orbit coupling makes to the gap is from HSE06 made self-consistent with it.", "In our tests on 16 gaps under 4 eV, HSE06 with the coupling was 0.2 eV narrower than measured on average, and it can be 1 eV narrower in an ionic crystal.", "Coordinates of k are in the reciprocal axes of the conventional cell."], "values": {"band_gap_eV": 2.01, "gap_type": "indirect, but nearly direct", "valence_top_at": "Γ", "conduction_bottom_at": "zone-boundary point k = (0, 1, 0)", "least_direct_gap_eV": 2.02, "least_direct_gap_at": "zone-boundary point k = (0, 1, 0)", "band_gap_with_spin_orbit_eV": 1.82, "least_direct_gap_with_spin_orbit_eV": 1.83}, "structure": {"cell": {"a": 5.69, "b": 12.946, "c": 6.42}, "sites": [["Cs", "4g", 0, 0.25, 0.2621], ["Be", "4a", 0.25, 0, 0], ["Au", "4d", 0, 0, 0.5], ["S", "8m", 0, 0.0868, 0.8207]], "relaxed_in": "r²SCAN+rVV10", "starting_structure": "a calculated one, made by putting other elements into a structure from the Materials Project or the Crystallography Open Database and relaxing it with the learned potential PET-OMat"}, "ground_state": {"method": "r²SCAN+rVV10", "program": "dft", "energy_above_hull_meV_per_atom": 10, "band_gap_eV": 1.56, "band_gap_with_spin_orbit_eV": 1.38, "magnetic_order": "none"}, "run_times": {"this_property": ["HSE06 single point with band energies, 2 runs (10 atoms): 12 s (3×3×3 k-mesh, bands at 1 k-point) and 24 s (48 k-points, bands at 3 k-points) on 16 vCPUs (Intel Xeon).", "HSE06+SOC single point with band energies (10 atoms, 3×3×3 k-mesh, bands at 1 k-point): 53 s on 16 vCPUs (Intel Xeon).", "Together these used 24 vCPU-minutes."]}}